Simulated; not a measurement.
{"formula": "Sr2SiTe2S2", "space_group": "P2_1/m", "property": "electric field gradients and quadrupole couplings", "method": {"name": "r²SCAN+rVV10", "program": "dft", "known_error": "In our tests on 74 crystals, 83 quadrupole couplings of various elements lay typically 10% from the measured ones, and within 25% four times in five, though small ones can be far off."}, "notes": ["The gradients are for atoms at rest. Vzz is the tensor's principal value of largest size. A coupling is the size of eQVzz/h, for the isotope's tabulated quadrupole moment Q (Stone, IAEA, INDC(NDS)-0833, 2021). A site's number counts its element's sites in the structure's order.", "Spin–orbit coupling is left out, which can move the gradients at and beside Te. In our tests it moved some heavy elements' by next to nothing, and Bi's in Bi₂Se₃ by over half.", "The remaining notes are on the crystal's structure and ground state.", "The gap in r²SCAN+rVV10 is typically 20 to 30% too narrow, by our tests."], "values": {"sites": {"Sr1": {"Vzz_1e21_V_per_m2": 3.42, "asymmetry": 0.4, "isotope": "87Sr", "quadrupole_coupling_size_MHz": 25.2, "highest_NQR_line_MHz": 4.15}, "Sr2": {"Vzz_1e21_V_per_m2": -2.35, "asymmetry": 0.5, "isotope": "87Sr", "quadrupole_coupling_size_MHz": 17.3, "highest_NQR_line_MHz": 2.83}, "Si": {"Vzz_1e21_V_per_m2": 0.89, "asymmetry": 0.01}, "Te1": {"Vzz_1e21_V_per_m2": 43.5, "asymmetry": 0.12}, "Te2": {"Vzz_1e21_V_per_m2": 44.9, "asymmetry": 0.13}, "S": {"Vzz_1e21_V_per_m2": 9.45, "asymmetry": 0.11, "Vzz_axis": "towards a neighbouring Si", "isotope": "33S", "quadrupole_coupling_size_MHz": 15.9, "highest_NQR_line_MHz": 7.95}}}, "structure": {"cell": {"a": 7.127, "b": 6.79, "c": 8.57, "beta": 107.42}, "sites": [["Sr", "2e", 0.2045, 0.25, 0.05], ["Sr", "2e", 0.217, 0.25, 0.5551], ["Si", "2e", 0.7834, 0.25, 0.6945], ["Te", "2e", 0.6057, 0.25, 0.9052], ["Te", "2e", 0.6044, 0.25, 0.3969], ["S", "4f", 0.0197, 0.5058, 0.2555]], "relaxed_in": "r²SCAN+rVV10", "starting_structure": "a guess, made by putting other elements into another crystal's structure, and relaxing or resizing it with learned potentials"}, "ground_state": {"method": "r²SCAN+rVV10", "program": "dft", "energy_above_hull_meV_per_atom": 0, "magnetic_order": "none"}, "notes_on_the_results": {"notes": ["Among the atoms of S, Vzz lies along 2 different directions.", "By Löwdin's projections, S's p orbital along the axis of Vzz holds 1.36 electrons, and the two across it 1.67 each on average. These counts move charge from anions to cations, so they compare only between sites with like neighbours, and to about 0.03 electron. In our tests such counts followed large changes of a gradient, but not always those of about 10%."]}, "run_times": {"this_property": ["r²SCAN+rVV10 single point with electric field gradients (14 atoms, 96 k-points): 11 s on 16 vCPUs (AMD EPYC).", "r²SCAN+rVV10 single point (14 atoms, 96 k-points): 14 s on 16 vCPUs (AMD EPYC).", "Together these used 6.7 vCPU-minutes."]}}